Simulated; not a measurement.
{"formula": "TiP2Se6", "space_group": "R3", "property": "band gap under pressure", "method": {"name": "r²SCAN+rVV10, from cells of slightly less and more volume with the shape and atoms relaxed, at 0 K", "program": "dft", "known_error": "In our tests of r²SCAN on nine mostly stiff crystals without moments, the gap's dE/d ln V was on average 1.0 eV from the measured one and its dE/dP 7 meV per GPa, though a soft crystal's error per GPa can be many times that."}, "notes": ["Its molecules, chains or layers are only weakly bound to one another, so the modulus, and any slope per GPa, is rough.", "The remaining notes are on the crystal's structure and ground state.", "The gap in r²SCAN+rVV10 is typically 20 to 30% too narrow, by our tests."], "structure": {"cell": {"a": 6.348, "c": 19.896}, "sites": [["Ti", "3a", 0, 0, 0], ["P", "3a", 0, 0, 0.2775], ["P", "3a", 0, 0, 0.3873], ["Se", "9b", 0.0178, 0.3722, 0.7506], ["Se", "9b", 0.0202, 0.6453, 0.5817]], "relaxed_in": "r²SCAN+rVV10", "starting_structure": "a calculated one from the Alexandria database"}, "values": {"gap_slope_with_pressure_meV_per_GPa": -102, "gap_slope_with_log_volume_eV": 1.77, "least_direct_gap_slope_with_log_volume_eV": 1.58, "hydrostatic_bulk_modulus_GPa": 17.4}, "ground_state": {"method": "r²SCAN+rVV10", "program": "dft", "energy_above_hull_meV_per_atom": 0, "band_gap_eV": 1.32, "magnetic_order": "none"}, "notes_on_the_results": {"notes": ["With 2% less and more volume (steps of 0.02 in ln V), and the shape and atoms relaxed, the pressure changes by +0.37 and −0.32 GPa, which is a bulk modulus of 17.4 GPa. Each 1% of volume changes a by 0.19% and c by 0.62%.", "The r²SCAN+rVV10 gap changes by −36 meV when squeezed and by +34 meV when stretched, so dE/d ln V is 1.77 eV and dE/dP is −101.7 meV per GPa.", "The least direct gap changes by −33 meV when squeezed and by +30 meV when stretched, so its dE/d ln V is 1.58 eV and its dE/dP is −91.0 meV per GPa."]}, "run_times": {"this_property": ["r²SCAN+rVV10 relaxation in a fixed cell, 5 runs (9 atoms, 196 k-points): from 8 s (1 step) to 28 s (6 steps) on 16 vCPUs (AMD EPYC), summing to 76 s.", "r²SCAN+rVV10 single point with band energies, 3 runs (9 atoms, 50 k-points, bands at 43 k-points): 25 to 28 s each on 4 vCPUs (AMD EPYC), summing to 80 s.", "Together these used 26 vCPU-minutes."]}}